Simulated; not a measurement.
{"formula": "CeUVO6", "space_group": "P-31c", "property": "refractive index and optical absorption", "method": {"name": "r²SCAN+U by independent particles, moved to HSE06's gap, without excitons, local fields, phonons or spin–orbit coupling", "program": "dft"}, "notes": ["HSE06 can hold up moments and open a false gap in a compound that is really a metal, as many with one d electron or a mixed valence are.", "The remaining notes are on the crystal's structure and ground state.", "The ground state's two gaps alone don't show whether spin–orbit coupling has inverted the bands.", "In our tests on oxides, the gap in r²SCAN with a U missed measured ones by 0.5 eV on average, and was about as often too wide as too narrow.", "r²SCAN+U can choose the wrong magnetic order, or give one to a crystal that really has none."], "caution": "Some of these results are doubtful; see the notes after them.", "values": {"refractive_index_at_589_nm": null, "onset_of_direct_absorption_at_1_per_μm_eV": null}, "structure": {"cell": {"a": 5.404, "c": 10.215}, "sites": [["Ce", "2b", 0, 0, 0], ["U", "2c", "1/3", "2/3", 0.25], ["V", "2d", "2/3", "1/3", 0.25], ["O", "12i", 0.0094, 0.3628, 0.6428]], "relaxed_in": "r²SCAN+U (U = 1 eV on Ce, 1 eV on uranium and 1 eV on V)", "starting_structure": "a calculated one from the Alexandria database"}, "ground_state": {"method": "r²SCAN+U", "program": "dft", "energy_above_hull_meV_per_atom": 147, "magnetic_order": "ferromagnetic"}, "notes_on_the_results": {"notes": ["The unshifted direct gap is under 0.15 eV. The dipoles grow as one over that gap, and a shift doesn't shrink them, so the absorption near the edge can be far too high. So none of the figures in these notes is given as a value.", "Optical spectrum by independent particles, in the DFT code with r²SCAN+U, without excitons, local fields, phonons or spin–orbit coupling. Every transition is moved up by 1.91 eV, which makes the least direct gap 2.02 eV, as in HSE06. That is also its band gap.", "The transition across r²SCAN+U's least direct gap, at Γ, is forbidden or nearly so: its Kane energy 2|p|²/m is under 0.01 eV. No transition at that point up to 3.0 eV higher has a mean Kane energy of 1 eV.", "Averaged over polarisations, absorption reaches 1 per μm (10⁴ cm⁻¹) at 2.03 eV, which is 0.01 eV above the band gap of 2.02 eV, and 10 per μm at 3.45 eV. At 589 nm (2.10 eV) it is 1.1 per μm.", "The polarisations' onsets lie close together: their spread, from where one reaches 1 per μm to where all do, is 0.01 eV.", "Up to 9 eV, the mean ε₂, smoothed by 0.1 eV, has 5 peaks, of which the lowest in energy and the most prominent are 0.94 at 3.0 eV, 1.4 at 3.6 eV, 3.8 at 6.1 eV and 4.3 at 7.6 eV.", "With the ions held, the mean permittivity is 4.44 in the static limit, for a long-wave index of 2.11 and a birefringence of 0.189. At 589 nm the mean refractive index is 2.15 (2.21 across c and 2.01 along c), with a birefringence of 0.202. That photon's energy lies above the direct gap, so the index there is the real part of a complex one, and can change fast with the wavelength. The mean index rises by 0.0913 from 656 to 486 nm, for an Abbe number of 12.5, which doesn't count, since the crystal absorbs at or near those wavelengths.", "Sunlight (AM1.5G) offers 14.2 mA/cm² above the band gap of 2.02 eV, of which a film 500 nm thick on a mirror, with no reflection at its front, absorbs 8.2. With only the radiative loss of a perfect absorber with that gap, the film's efficiency would be 12.9%.", "The shift exceeds the gap that it corrects, so the strength of the absorption near the edge is uncertain. In a magnet one shift for all transitions is crude, and those within an ion's own shell, which colour many such crystals, are missing. With uranium, spin–orbit coupling could lower the edge by anything from almost nothing to about 1.2 eV, and no value from this spectrum is corrected for that. If p, d or f levels of uranium form a band edge, spin–orbit coupling mixes them, which can brighten a weak or forbidden transition, though not one that parity forbids. r²SCAN+U misplaces the f levels of Ce and uranium, so the transitions from or to them are unreliable."], "on_the_method": {"known_error": "Our tests don't cover a spectrum that fails its checks."}}, "run_times": {"this_property": ["HSE06 single point, 2 runs (18 atoms, 32 k-points, spin-polarised): 61 s to 7.2 min each on 16 vCPUs.", "PBEsol+U single point, 8 runs (18 atoms, 12 k-points, spin-polarised): 17 s to 4.9 min each on 4 vCPUs (Intel Xeon), summing to 29 min.", "PBEsol+U search for the lowest filling of the orbitals (18 atoms, 12 k-points, spin-polarised, light settings): 2.5 min on 4 vCPUs (Intel Xeon).", "r²SCAN+U single point with independent-particle optics, 2 runs (18 atoms, 196 k-points, spin-polarised): 20 s (1 k-point for the optics, 80 empty bands) and 8.1 min (114 empty bands, k·p interpolation between the k-points) on 16 vCPUs (AMD EPYC).", "Together these used 6.5 vCPU-hours."]}}